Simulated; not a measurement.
{"material": "YScO₃/SrSnO₃ on YScO₃(001)", "family": "junctions of perovskite oxides", "design": {"substrate": "YScO3", "face": "001", "first": "YScO3", "second": "SrSnO3"}, "junction": "YScO₃/SrSnO₃ on YScO₃(001)", "structure": "perovskite", "substrate": "YScO₃", "face": "(001)", "method": {"program": "dft", "version": "0.2.0 for most permittivities and relaxations of superlattices", "settings": "PAW at 520 eV. Each layer is relaxed in r²SCAN as a strained bulk crystal. Its band edges are those of a dielectric-dependent hybrid, which is PBE0 with its share of exact exchange set once to the inverse of the layer's electronic permittivity in r²SCAN. r²SCAN adds the shifts from a finer k-mesh and from spin–orbit coupling. The potentials at the atoms of an r²SCAN superlattice line up the two layers, whose middles are held while the interfaces relax, and the barriers are the mean of its two interfaces'."}, "check_against_measurements": {"summary": "The barrier for holes was compared with five measured junctions (Schafranek et al., 2011; Treske et al., 2015; Baniecki et al., 2017; Kim et al., 2019; Hoffmann et al., 2026), which are too few for a verdict. Two of the five are photoemission values that their authors think 0.3 and 0.4 eV too small, and two more junctions were left out since laboratories disagree. Its mean error was 0.58 eV in a value, more than the measured values' mean size of 0.34 eV, and 0.43 eV in a change between two junctions, which beats predicting no change (0.73 eV) only through one of the five. Two barriers calculated as 1.1 eV were measured as 0.16 and 0.30 eV, and one calculated as −0.54 eV as 0.15 eV. HSE06, which hadn't been chosen beforehand, did better on the same five, with 0.37 eV in a value and 0.16 eV in a change. The barrier for electrons did worse than predicting no change, with a mean error of 1.2 eV on six junctions, whose values were derived from valence offsets and gaps, or from tunnelling fits that their authors call underestimates (Kim et al., 2017 and 2019; Cho et al., 2021). Alloys and the gaps are unchecked.", "properties": {"barrier for holes": {"bar": "missed, with too few cases, an error in a change of 0.43 eV, against a bar of 0.35 and 0.73 for predicting no change, and an error in a value of 0.58 eV, against a bar of 0.17", "least_change_taken_as_resolved": "0.75 eV"}}, "failed": {"barrier for electrons": "an error in a change of 0.83 eV, against a bar of 0.13 and 0.27 for predicting no change"}}, "warnings": "An alloy is one small ordered cell, the interfaces are undoped, and the atoms don't vibrate. Whether a layer could be grown, or would relax its strain, separate or take another structure, is untested. Each bulk layer keeps a centre of inversion, so a ferroelectric is calculated unpolarised. The superlattice's free planes can polarise. In five junctions with a titanate, barring their moves in the plane changed the r²SCAN line-up by up to 0.05 eV. Relaxed in the DFT code's r²SCAN, eleven alloys' lattice constants lay from 0.1% below to 0.8% above the interpolated ones, so an alloy's strains can be out by that much. Two B cations in equal amounts are in rock-salt order, whose gap may be far from a random alloy's. The layers share an AO plane at one interface and a BO₂ plane at the other, and the barriers are the mean of the two. Those planes leave no charge even where the cations' valences differ, so any electron gas is left out.", "definitions": "The barrier for electrons is the second layer's conduction edge less the first's, and that for holes is the first's valence edge less the second's. Of the four methods, the last is the result, and the only one that the check against measurements speaks of. The substrate only sets the lattice in the plane. Strain is positive under tension, against a lattice that in an alloy is interpolated linearly between calculated ones.", "barriers_from_the_first_layer_into_the_second_eV": {"r²SCAN": {"electrons": -2.681, "holes": 0.636}, "HSE06": {"electrons": -3.105, "holes": 0.748}, "dielectric-dependent hybrid": {"electrons": -3.037, "holes": 0.908}, "that hybrid with spin–orbit coupling": {"electrons": -3.032, "holes": 0.912}}, "calculated_alignment": "staggered (type II)", "layers": [{"material": "YScO₃", "is_an_ordered_model_of_an_alloy": false, "strains_along_the_cell_vectors_in_the_plane_percent": [0.0, 0.0], "principal_strains_in_the_plane_percent": [0.0, 0.0], "strain_along_the_growth_percent": 0.3, "mean_bonds_A": {"Sc–O": 2.1}, "mean_B_O_B_angles_degrees": {"in the plane": 141.5, "across the plane": 136.8}, "electronic_permittivity_r2scan": 4.35, "share_of_exact_exchange": 0.23, "orbitals_of_the_edges_r2scan": {"valence": {"O 2p": 0.987, "Y 4d": 0.008}, "conduction": {"O 2p": 0.058, "Sc 3d": 0.831, "Y 4d": 0.11}}, "gap_eV": {"r²SCAN": 4.918, "HSE06": 6.171, "dielectric-dependent hybrid": 6.722, "that hybrid with spin–orbit coupling": 6.718}, "structure_before_relaxing_A": {"symbols": ["O", "O", "O", "O", "O", "O", "O", "O", "O", "O", "O", "O", "Sc", "Sc", "Sc", "Sc", "Y", "Y", "Y", "Y"], "cell": [[5.574, 0.0, 0.0], [0.0, 5.574, 0.0], [0.0, 0.0, 7.883]], "positions": [[1.25415, 1.53285, -0.197071], [4.04115, 1.25415, 0.197071], [1.53285, 4.31985, -0.197071], [4.31985, 4.04115, 0.197071], [0.278706, 0.0, 1.97075], [2.508294, 2.787, 1.97075], [1.25415, 1.53285, 4.138571], [4.04115, 1.25415, 3.744429], [1.53285, 4.31985, 4.138571], [4.31985, 4.04115, 3.744429], [-0.278706, 0.0, 5.91225], [3.065706, 2.787, 5.91225], [0.0, 0.0, 0.0], [2.787, 2.787, 0.0], [0.0, 0.0, 3.9415], [2.787, 2.787, 3.9415], [2.787, 0.0, 1.97075], [0.0, 2.787, 1.97075], [2.787, 0.0, 5.91225], [0.0, 2.787, 5.91225]]}, "structure_after_relaxing_A": {"symbols": ["O", "O", "O", "O", "O", "O", "O", "O", "O", "O", "O", "O", "Sc", "Sc", "Sc", "Sc", "Y", "Y", "Y", "Y"], "cell": [[5.574, 0.0, 0.0], [0.0, 5.574, 0.0], [0.0, 0.0, 7.906434]], "positions": [[1.086881, 1.703846, 7.373355], [3.873881, 1.083154, 0.53308], [1.700119, 4.490846, 7.373355], [4.487119, 3.870154, 0.53308], [0.717522, 0.310074, 1.976609], [2.069478, 3.097074, 1.976609], [1.086881, 1.703846, 4.486297], [3.873881, 1.083154, 3.420137], [1.700119, 4.490846, 4.486297], [4.487119, 3.870154, 3.420137], [4.856478, -0.310074, 5.929826], [3.504522, 2.476926, 5.929826], [0.0, 0.0, 0.0], [2.787, 2.787, 0.0], [-0.0, 0.0, 3.953217], [2.787, 2.787, 3.953217], [2.878202, -0.311174, 1.976609], [-0.091202, 2.475826, 1.976609], [2.695798, 0.311174, 5.929826], [0.091202, 3.098174, 5.929826]]}}, {"material": "SrSnO₃", "is_an_ordered_model_of_an_alloy": false, "strains_along_the_cell_vectors_in_the_plane_percent": [-2.6, -2.6], "principal_strains_in_the_plane_percent": [-2.6, -2.6], "strain_along_the_growth_percent": 2.92, "mean_bonds_A": {"Sn–O": 2.043}, "mean_B_O_B_angles_degrees": {"in the plane": 154.0, "across the plane": 180.0}, "electronic_permittivity_r2scan": 3.93, "share_of_exact_exchange": 0.255, "orbitals_of_the_edges_r2scan": {"valence": {"O 2p": 0.986, "Sr 4p": 0.009}, "conduction": {"O 2s": 0.256, "O 2p": 0.146, "Sn 5s": 0.51, "Sr 4s": 0.007, "Sr 5s": 0.08}}, "gap_eV": {"r²SCAN": 2.873, "HSE06": 3.815, "dielectric-dependent hybrid": 4.593, "that hybrid with spin–orbit coupling": 4.598}, "structure_before_relaxing_A": {"symbols": ["O", "O", "O", "O", "O", "O", "O", "O", "O", "O", "O", "O", "Sn", "Sn", "Sn", "Sn", "Sr", "Sr", "Sr", "Sr"], "cell": [[5.574, 0.0, 0.0], [0.0, 5.574, 0.0], [0.0, 0.0, 8.223132]], "positions": [[1.25415, 1.53285, -0.205567], [4.04115, 1.25415, 0.205567], [1.53285, 4.31985, -0.205567], [4.31985, 4.04115, 0.205567], [0.278716, 0.0, 2.055783], [2.508284, 2.787, 2.055783], [1.53285, 1.25415, 4.317133], [4.31985, 1.53285, 3.905999], [1.25415, 4.04115, 4.317133], [4.04115, 4.31985, 3.905999], [-0.278716, 0.0, 6.167349], [3.065716, 2.787, 6.167349], [0.0, 0.0, 0.0], [2.787, 2.787, 0.0], [0.0, 0.0, 4.111566], [2.787, 2.787, 4.111566], [2.787, 0.0, 2.055783], [0.0, 2.787, 2.055783], [2.787, 0.0, 6.167349], [0.0, 2.787, 6.167349]]}, "structure_after_relaxing_A": {"symbols": ["O", "O", "O", "O", "O", "O", "O", "O", "O", "O", "O", "O", "Sn", "Sn", "Sn", "Sn", "Sr", "Sr", "Sr", "Sr"], "cell": [[5.574, 0.0, 0.0], [0.0, 5.574, 0.0], [0.0, -0.000236, 8.330391]], "positions": [[1.071771, 1.714981, 8.330255], [3.858771, 1.071783, 0.000136], [1.715229, 4.501981, 8.330255], [4.502229, 3.858783, 0.000136], [9e-05, -5.9e-05, 2.082598], [2.78691, 2.786941, 2.082598], [1.715229, 1.071665, 4.165331], [4.502229, 1.715099, 4.16506], [1.071771, 3.858665, 4.165331], [3.858771, 4.502099, 4.16506], [5.57391, -0.000177, 6.247793], [2.78709, 2.786823, 6.247793], [-0.0, 0.0, -0.0], [2.787, 2.787, -0.0], [-0.0, -0.000118, 4.165196], [2.787, 2.786882, 4.165196], [2.7867, -5.9e-05, 2.082598], [0.0003, 2.786941, 2.082598], [2.7873, -0.000177, 6.247793], [-0.0003, 2.786823, 6.247793]]}}], "superlattice": {"thicknesses_A": {"SrSnO₃": 22.9, "YScO₃": 25.7}, "atoms_held": [1, 3, 6, 8, 11, 14, 17, 20, 23, 26, 29, 31, 34, 36, 39, 42, 45, 48, 51, 53, 56, 59, 63, 66, 70, 73, 76, 79, 82, 85, 89, 92, 95, 98, 102, 105, 108, 111, 115, 118], "structure_before_relaxing_A": {"symbols": ["O", "O", "O", "O", "O", "O", "O", "O", "O", "O", "O", "O", "O", "O", "O", "O", "O", "O", "O", "O", "O", "O", "O", "O", "O", "O", "O", "O", "O", "O", "O", "O", "O", "Sn", "Sn", "Sn", "Sn", "Sn", "Sn", "Sn", "Sn", "Sn", "Sn", "Sn", "Sr", "Sr", "Sr", "Sr", "Sr", "Sr", "Sr", "Sr", "Sr", "Sr", "Sr", "O", "O", "O", "O", "O", "O", "O", "O", "O", "O", "O", "O", "O", "O", "O", "O", "O", "O", "O", "O", "O", "O", "O", "O", "O", "O", "O", "O", "O", "O", "O", "O", "O", "O", "O", "O", "O", "O", "O", "Sc", "Sc", "Sc", "Sc", "Sc", "Sc", "Sc", "Sc", "Sc", "Sc", "Sc", "Sc", "Sc", "Y", "Y", "Y", "Y", "Y", "Y", "Y", "Y", "Y", "Y", "Y", "Y", "Y"], "cell": [[5.574, 0.0, 0.0], [0.0, 5.574, 0.0], [0.0, -0.000649, 48.604486]], "positions": [[1.071771, 1.714568, 48.60435], [1.071771, 1.714981, 8.330255], [1.071771, 1.714745, 16.660646], [3.858771, 1.071547, 8.330527], [3.858771, 1.071311, 16.660918], [1.715229, 4.501568, 48.60435], [1.715229, 4.501981, 8.330255], [1.715229, 4.501745, 16.660646], [4.502229, 3.858547, 8.330527], [4.502229, 3.858311, 16.660918], [9e-05, 5.573941, 2.082598], [9e-05, 5.573705, 10.412989], [9e-05, 5.573469, 18.74338], [2.78691, 2.786941, 2.082598], [2.78691, 2.786705, 10.412989], [2.78691, 2.786469, 18.74338], [1.715229, 1.071665, 4.165331], [1.715229, 1.071429, 12.495722], [1.715229, 1.071193, 20.826113], [4.502229, 1.715099, 4.16506], [4.502229, 1.714863, 12.495451], [4.502229, 1.714627, 20.825842], [1.071771, 3.858665, 4.165331], [1.071771, 3.858429, 12.495722], [1.071771, 3.858193, 20.826113], [3.858771, 4.502099, 4.16506], [3.858771, 4.501863, 12.495451], [3.858771, 4.501627, 20.825842], [5.57391, 5.573823, 6.247793], [5.57391, 5.573587, 14.578184], [2.78709, 2.786823, 6.247793], [2.78709, 2.786587, 14.578184], [2.78709, 2.786351, 22.908575], [-0.0, -0.0, -0.0], [-0.0, 5.573764, 8.330391], [-0.0, 5.573528, 16.660782], [2.787, 2.786764, 8.330391], [2.787, 2.786528, 16.660782], [-0.0, 5.573882, 4.165196], [-0.0, 5.573646, 12.495587], [-0.0, 5.57341, 20.825978], [2.787, 2.786882, 4.165196], [2.787, 2.786646, 12.495587], [2.787, 2.78641, 20.825978], [2.7867, 5.573941, 2.082598], [2.7867, 5.573705, 10.412989], [2.7867, 5.573469, 18.74338], [0.0003, 2.786941, 2.082598], [0.0003, 2.786705, 10.412989], [0.0003, 2.786469, 18.74338], [2.7873, 5.573823, 6.247793], [2.7873, 5.573587, 14.578184], [5.5737, 2.786823, 6.247793], [5.5737, 2.786587, 14.578184], [5.5737, 2.786351, 22.908575], [1.086881, 1.703197, 24.352104], [1.086881, 1.703197, 32.258538], [1.086881, 1.703197, 40.164972], [3.873881, 1.082505, 25.418263], [3.873881, 1.082505, 33.324697], [3.873881, 1.082505, 41.231131], [3.873881, 1.083154, 0.53308], [1.700119, 4.490197, 24.352104], [1.700119, 4.490197, 32.258538], [1.700119, 4.490197, 40.164972], [4.487119, 3.869505, 25.418263], [4.487119, 3.869505, 33.324697], [4.487119, 3.869505, 41.231131], [4.487119, 3.870154, 0.53308], [0.717522, 0.309425, 26.861792], [0.717522, 0.309425, 34.768226], [0.717522, 0.309425, 42.67466], [2.069478, 3.096425, 26.861792], [2.069478, 3.096425, 34.768226], [2.069478, 3.096425, 42.67466], [1.086881, 1.703197, 29.37148], [1.086881, 1.703197, 37.277914], [1.086881, 1.703197, 45.184348], [3.873881, 1.082505, 28.30532], [3.873881, 1.082505, 36.211754], [3.873881, 1.082505, 44.118188], [1.700119, 4.490197, 29.37148], [1.700119, 4.490197, 37.277914], [1.700119, 4.490197, 45.184348], [4.487119, 3.869505, 28.30532], [4.487119, 3.869505, 36.211754], [4.487119, 3.869505, 44.118188], [4.856478, 5.263277, 22.908575], [4.856478, 5.263277, 30.815009], [4.856478, 5.263277, 38.721443], [4.856478, 5.263277, 46.627877], [3.504522, 2.476277, 30.815009], [3.504522, 2.476277, 38.721443], [3.504522, 2.476277, 46.627877], [-0.0, 5.573351, 24.885183], [-0.0, 5.573351, 32.791617], [-0.0, 5.573351, 40.698051], [2.787, 2.786351, 24.885183], [2.787, 2.786351, 32.791617], [2.787, 2.786351, 40.698051], [2.787, 2.787, -0.0], [-0.0, 5.573351, 28.8384], [-0.0, 5.573351, 36.744834], [-0.0, 5.573351, 44.651268], [2.787, 2.786351, 28.8384], [2.787, 2.786351, 36.744834], [2.787, 2.786351, 44.651268], [2.878202, 5.262177, 26.861792], [2.878202, 5.262177, 34.768226], [2.878202, 5.262177, 42.67466], [5.482798, 2.475177, 26.861792], [5.482798, 2.475177, 34.768226], [5.482798, 2.475177, 42.67466], [2.695798, 0.310525, 22.908575], [2.695798, 0.310525, 30.815009], [2.695798, 0.310525, 38.721443], [2.695798, 0.310525, 46.627877], [0.091202, 3.097525, 30.815009], [0.091202, 3.097525, 38.721443], [0.091202, 3.097525, 46.627877]]}, "structure_after_relaxing_A": {"symbols": ["O", "O", "O", "O", "O", "O", "O", "O", "O", "O", "O", "O", "O", "O", "O", "O", "O", "O", "O", "O", "O", "O", "O", "O", "O", "O", "O", "O", "O", "O", "O", "O", "O", "Sn", "Sn", "Sn", "Sn", "Sn", "Sn", "Sn", "Sn", "Sn", "Sn", "Sn", "Sr", "Sr", "Sr", "Sr", "Sr", "Sr", "Sr", "Sr", "Sr", "Sr", "Sr", "O", "O", "O", "O", "O", "O", "O", "O", "O", "O", "O", "O", "O", "O", "O", "O", "O", "O", "O", "O", "O", "O", "O", "O", "O", "O", "O", "O", "O", "O", "O", "O", "O", "O", "O", "O", "O", "O", "O", "Sc", "Sc", "Sc", "Sc", "Sc", "Sc", "Sc", "Sc", "Sc", "Sc", "Sc", "Sc", "Sc", "Y", "Y", "Y", "Y", "Y", "Y", "Y", "Y", "Y", "Y", "Y", "Y", "Y"], "cell": [[5.574, 0.0, 0.0], [0.0, 5.574, 0.0], [0.0, -0.000649, 48.604486]], "positions": [[1.0889, 1.635882, 48.164157], [1.071771, 1.714981, 8.330255], [1.064404, 1.712591, 16.635292], [3.858771, 1.071547, 8.330527], [3.864903, 1.084856, 16.714983], [1.63204, 4.458753, 48.156401], [1.715229, 4.501981, 8.330255], [1.713988, 4.507177, 16.624045], [4.502229, 3.858547, 8.330527], [4.48282, 3.868685, 16.673122], [0.2259, 5.623479, 2.067705], [9e-05, 5.573705, 10.412989], [0.094459, 5.505702, 18.748934], [2.587637, 2.821644, 2.100377], [2.78691, 2.786705, 10.412989], [2.643765, 2.80095, 18.74772], [1.715251, 1.060931, 4.261891], [1.715229, 1.071429, 12.495722], [1.69928, 1.021918, 21.038097], [4.4768, 1.673942, 4.102395], [4.502229, 1.714863, 12.495451], [4.46565, 1.69386, 20.576266], [1.069142, 3.855554, 4.257304], [1.071771, 3.858429, 12.495722], [1.026056, 3.832402, 20.901839], [3.895834, 4.466485, 4.105645], [3.858771, 4.501863, 12.495451], [3.747279, 4.548837, 20.850495], [5.515389, 5.583774, 6.254952], [5.57391, 5.573587, 14.578184], [2.845713, 2.796848, 6.247171], [2.78709, 2.786587, 14.578184], [3.05025, 2.512628, 22.837269], [-0.071109, 0.004302, -0.005692], [0.0, 5.573764, 8.330391], [-0.000224, 5.572436, 16.660682], [2.787, 2.786764, 8.330391], [2.772661, 2.790658, 16.660178], [0.015023, 5.562875, 4.172315], [0.0, 5.573646, 12.495587], [-0.04358, 5.564287, 20.82905], [2.77476, 2.774942, 4.157256], [2.787, 2.786646, 12.495587], [2.76738, 2.783176, 20.827097], [2.759019, 5.527531, 2.142359], [2.7867, 5.573705, 10.412989], [2.758078, 5.596565, 18.766797], [0.04143, 2.736467, 2.133876], [0.0003, 2.786705, 10.412989], [0.010248, 2.811603, 18.699887], [2.809517, 5.544725, 6.252548], [2.7873, 5.573587, 14.578184], [5.553062, 2.758995, 6.250696], [5.5737, 2.786587, 14.578184], [5.52417, 2.851707, 22.910456], [1.001966, 1.780273, 24.699059], [1.086881, 1.703197, 32.258538], [1.089061, 1.70452, 40.162132], [3.857248, 1.049074, 25.201964], [3.873881, 1.082505, 33.324697], [3.884543, 1.098742, 41.235466], [3.761194, 0.964802, 0.214924], [1.854355, 4.603213, 24.382087], [1.700119, 4.490197, 32.258538], [1.69417, 4.490118, 40.160006], [4.486404, 3.879673, 25.348532], [4.487119, 3.869505, 33.324697], [4.472728, 3.888477, 41.241673], [4.607015, 3.774049, 0.214881], [0.737412, 0.256396, 26.882966], [0.717522, 0.309425, 34.768226], [0.737944, 0.324787, 42.67374], [2.096372, 3.13564, 26.877791], [2.069478, 3.096425, 34.768226], [2.051312, 3.110176, 42.676709], [1.134852, 1.681683, 29.377483], [1.086881, 1.703197, 37.277914], [1.09543, 1.692561, 45.236087], [3.927412, 1.122113, 28.200206], [3.873881, 1.082505, 36.211754], [3.896727, 1.105545, 44.10618], [1.690788, 4.463006, 29.410584], [1.700119, 4.490197, 37.277914], [1.700454, 4.490954, 45.220308], [4.497174, 3.891994, 28.259759], [4.487119, 3.869505, 36.211754], [4.478719, 3.888197, 44.121944], [5.156696, 5.59462, 22.849634], [4.850218, 5.263119, 30.808623], [4.856478, 5.263277, 38.721443], [4.896854, 5.305167, 46.60105], [3.528545, 2.468498, 30.807355], [3.504522, 2.476277, 38.721443], [3.455871, 2.508324, 46.603797], [0.115803, 5.542697, 24.917371], [0.0, 5.573351, 32.791617], [0.005511, 5.579644, 40.694626], [2.719667, 2.782217, 24.924873], [2.787, 2.786351, 32.791617], [2.778775, 2.792141, 40.698315], [2.864819, 2.803568, 0.021408], [0.014637, 5.572169, 28.831171], [0.0, 5.573351, 36.744834], [0.031245, 5.576813, 44.630372], [2.823841, 2.801191, 28.832977], [2.787, 2.786351, 36.744834], [2.765815, 2.793549, 44.649468], [2.936939, 5.27366, 26.784706], [2.878202, 5.262177, 34.768226], [2.901649, 5.268685, 42.677531], [5.530247, 2.466543, 26.798698], [5.482798, 2.475177, 34.768226], [5.459639, 2.482559, 42.674167], [2.928621, 0.224582, 22.935132], [2.686315, 0.310651, 30.819418], [2.695798, 0.310525, 38.721443], [2.695355, 0.334146, 46.672127], [0.119313, 3.099479, 30.797642], [0.091202, 3.097525, 38.721443], [0.054662, 3.090367, 46.667842]]}}, "run_times": ["r²SCAN relaxation of a strained layer in the DFT code, 4 runs (20 atoms): 25 to 67 s each on 16 vCPUs (AMD EPYC).", "r²SCAN bands and permittivity of a strained layer in the DFT code, 2 runs (20 atoms): 55 to 109 s each on 16 vCPUs (AMD EPYC).", "r²SCAN, HSE06, dielectric-dependent hybrid and spin–orbit levels of a strained layer in the DFT code, 2 runs (20 atoms): 239 to 269 s each on 16 vCPUs (AMD EPYC).", "r²SCAN relaxation of the superlattice (120 atoms): 242 s on 16 vCPUs (AMD EPYC)."]}